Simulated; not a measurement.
{"reaction": "[Au(CH₂N₅)(H₂O)] + CH₂N₅⁻ ⇌ [Au(CH₂N₅)₂]⁻ + H₂O", "what": "Binding of CH₂N₅⁻, to give Au(I) with 2 × 5-aminotetrazolate, at a net charge of −1", "ligand": {"name": "5-aminotetrazolate", "as_a_neutral_molecule": "CH₃N₅", "SMILES_without_its_movable_protons,_and_with_its_donors_numbered": "Nc1[n-:1][n:2][n:3][n:4]1"}, "about": "An equilibrium in water at 25 °C and infinite dilution, of the sort that decides what wet etches, cleans and polishes dissolve and keep in solution. A complex here has one central atom, and is given in its lowest form found, with whatever number of bound waters that has. Ions and ligands are crossed to fill series, so many of these species would really precipitate, polymerise or react further, or form too slowly to be seen, and none of that is considered.", "series": ["Binding of CH₂N₅⁻, to give M(I) with 2 × 5-aminotetrazolate, at a net charge of −1", "Binding of L, with a charge of −1, to give Au(I) with 2 × L, at a net charge of −1", "Binding of CH₂N₅⁻, to give Au(I) with n × 5-aminotetrazolate, at a net charge of +1 − n"], "method": {"solvent": "There are two models of the water, both inside a continuum. The fuller one gives each solute 12 explicit outer waters, beyond any that are bound to its centre. The other has no outer waters. The continuum has no hydrogen bonds, and hydrates small or highly charged ions too weakly, so without outer waters a reaction that neutralises charge is often too favourable by many powers of ten.", "structures": "The learned potential OrbMol-v2, with a cheap continuum and corrections from DFT, searched the number of bound waters, the donors, the protons' places, the shape and the conformation. The lowest forms were then relaxed in B3LYP-D4 by PySCF, in C-PCM water with SMD's radii, with def2-SVP on H to F, def2-TZVP on heavier atoms (less the main groups' f functions), and diffuse functions on N, chalcogens and halogens. They were ranked by their free energy in ωB97M-V, the main method, less 8 kJ/mol for each bound water, which is our estimate of its gain from outer waters. The lowest was given outer waters, as were any close second and any likely form with one or two more bound waters, which may last only among outer ones. The lowest of those was then taken, by that method and the potential's vibrations, or by DFT's own where those were in doubt. It's used in every method. The model with no outer waters uses the form from which that cluster was begun, which needn't be its own lowest. Except under its clusters, a species is described below as it is with no outer waters.", "outer_waters": "The learned potential searched about 250 arrangements of the outer waters on that form, and B3LYP-D4 relaxed the whole of the likeliest cluster in which the solute keeps its protons and ligands. Its vibrations are from one-sided differences of DFT's forces, less the potential's estimate of their anharmonic error. A solute X has the chemical potential of X(H₂O)₁₂, less that of (H₂O)₁₂ at a twelfth of the liquid's concentration. One minimum so stands for the liquid's many arrangements. Bound waters may come off as it relaxes, which leaves more than 12 outer ones, and those further ones are subtracted at water's own chemical potential. The solute's conformation isn't searched again among the waters, so it may keep an inner hydrogen bond that they would really open. A free ligand, or an ion with only water's ligands, usually has the mean of two or three independent searches. Any CCSD(T) value with outer waters is ωB97M-V's, plus what CCSD(T) changes in the reaction without them, in which each proton is for this counted as H₃O⁺ less H₂O. There is none if a species has another form among the waters.", "free_energies": "All methods share the terms for nuclear motion: a rigid rotor with B3LYP-D4's unscaled harmonic vibrations, from differences of its forces, with Grimme's free-rotor entropy for modes under about 100 cm⁻¹. Small imaginary wavenumbers, which waters' nearly free turns often give, count as real. The terms include the spin's multiplicity and the symmetry number, which for a complex and its clusters is that of its donors on the nearest ideal polyhedron, halved if it's chiral and its ligand isn't. A linear complex has the whole molecule's, if that is larger. Other forms, conformers and orbital degeneracy aren't counted. Solutes are at 1 mol/L, and water is the pure liquid.", "energies": "Final energies are single points by PySCF, in the def2-TZVPD basis with density fitting, in SMD's continuum of water at 25 °C, with SMD18's radii for Br and I and at least 2 Å for each metal. Elements past Kr have def2's scalar-relativistic core potentials, and there is no other relativity, no spin–orbit coupling and no counterpoise correction. The second continuum is C-PCM, with 1.2 times the van der Waals radii (1.32 Å for H, and at least 2.4 Å for metals) and no surface tensions. The values in a vacuum are on the same structures. There most ions with two or more negative charges don't bind their last electrons, which only the basis holds in. CCSD(T) is a composite estimate of its basis limit in a vacuum, with ωB97M-V's solvation energy added: Hartree–Fock in quadruple zeta, MP2's correlation extrapolated from triple and quadruple zeta (both by PySCF), and Psi4's DLPNO-CCSD(T) less its local MP2 in triple zeta, with its normal cut-offs, but for a tight one on pairs and looser ones on triples. The bases are jun-cc-pV(n+d)Z for H, B to F and Al to Cl, cc-pwCVnZ for the d block, and aug-cc-pwCVnZ less its highest diffuse shell for the heavier p block, with core potentials from Cu on. The d block's outer cores and the heavier p block's d shells are correlated, and other cores are frozen. On 14 small reactions of ours, the local approximation was 0.014 eV (0.6% of their mean size) from canonical CCSD(T) on average, and at most 0.04 eV (3%), and bound every complex a little too weakly.", "water": "With outer waters, a water molecule's chemical potential is the step from (H₂O)₁₂ to (H₂O)₁₃, by the means of about 16 searches of each. Without them, it's that of one molecule in the continuum, at 55.34 mol/L.", "properties": "Charges, spins and Wiberg's bond orders are of ωB97M-V's orbitals in SMD, in intrinsic atomic orbitals that are built on the free atoms' Hartree–Fock orbitals. The frontier levels are that calculation's too, where the lowest empty one is often a diffuse state, and the dipole is about the centre of mass.", "tests": "Of 464 species that were searched again with twice the starts, 13 came out over 14 kJ/mol lower with outer waters, which is 2.5 powers of ten in a constant, and 13 as much higher. The largest fall was 25 kJ/mol. Of 925 searches of outer waters on ions that had several, 1 ended over 25 kJ/mol above their middle one, or the lower of two. Such a stray is left out, but wouldn't be noticed in a complex with a ligand, which nearly always has only one. In 189 reactions with no outer waters, ωB97M-V/def2-QZVPPD was 2.9 kJ/mol from the main method on average (4.2% of their free energies' mean size). In 189 reactions with no outer waters, ωB97M-V by Psi4 was 0.9 kJ/mol from the main method on average (1.3% of their free energies' mean size).", "runs": "The runs below include those on rival forms, whose warnings needn't apply to the forms that are used."}, "results": [{"model": "with 12 outer waters", "equation": "[Au(CH₂N₅)(H₂O)] + CH₂N₅⁻ ⇌ [Au(CH₂N₅)₂]⁻ + H₂O", "known_error": "Against 553 binding constants that were measured, or follow from measured constants, ωB97M-V's values with 12 outer waters were 2.5 powers of ten off on average (50% of their mean size), with a mean error of +1.8. The other methods' average misses were: PBE0-D3(BJ) 3.3, r²SCAN-D4 2.9, CCSD(T) 2.5 (on 131). Between like-charged cases that differ only in the ion or the ligand, the 2741 changes were off by 67% of their measured mean size, and 92% of the 1754 of a power of ten or more had the right sign. Within one oxidation state, the 2708 changes were off by 67% of their measured mean size, and 92% of the 1736 of a power of ten or more had the right sign. The check of ωB97M-V, whose marks were 2 powers of ten, 50% and 85%, was missed. For the 270 with a ligand that we class, like this one, as binding by one donor, the mean error was +0.3, with a standard deviation of 1.9. For the 16 with this case's charges, the mean error was −0.1, with a standard deviation of 2.0. Too few have this ion or this ligand to give an error for those.", "scatter": "Independent searches of one solute's outer waters scatter by about 6 kJ/mol, which here is a standard deviation of about 1.5 in the value.", "log₁₀ K of binding": {"ωB97M-V": 7.9, "PBE0-D3(BJ)": 6.7, "r²SCAN-D4": 6.3, "CCSD(T)": 8.8}, "agreement": "The 4 methods agree in sign, and span 2.5, or 32% of ωB97M-V's value. They share the structures and the model of the water, whose errors aren't in that spread."}, {"model": "with no outer waters", "equation": "[Au(CH₂N₅)(H₂O)] + CH₂N₅⁻ ⇌ [Au(CH₂N₅)₂]⁻ + H₂O", "known_error": "Against 553 binding constants that were measured, or follow from measured constants, ωB97M-V's values with no outer waters were 9.3 powers of ten off on average (185% of their mean size), with a mean error of +9.3. The other methods' average misses were: PBE0-D3(BJ) 10.0, r²SCAN-D4 10.1, LC-ωPBE-D3(BJ) 10.4, CCSD(T) 9.1 (on 188). Between like-charged cases that differ only in the ion or the ligand, the 2741 changes were off by 121% of their measured mean size, and 93% of the 1754 of a power of ten or more had the right sign. Within one oxidation state, the 2708 changes were off by 120% of their measured mean size, and 93% of the 1736 of a power of ten or more had the right sign. The check of ωB97M-V, whose marks were 2 powers of ten, 50% and 85%, was missed. For the 270 with a ligand that we class, like this one, as binding by one donor, the mean error was +6.9, with a standard deviation of 5.1. For the 16 with this case's charges, the mean error was +8.7, with a standard deviation of 4.2. Too few have this ion or this ligand to give an error for those.", "log₁₀ K of binding": {"ωB97M-V": 12.2, "PBE0-D3(BJ)": 13.9, "r²SCAN-D4": 13.7, "LC-ωPBE-D3(BJ)": 13.7, "CCSD(T)": 13.1}, "agreement": "The 5 methods agree in sign, and span 1.7, or 14% of ωB97M-V's value. They share the structures and the model of the water, whose errors aren't in that spread.", "in_another_continuum": {"ωB97M-V in C-PCM": 13.7}}], "free_energy's_parts_kJ_per_mol": {"ωB97M-V energy in a vacuum": -239.5, "ωB97M-V SMD solvation": 144.4, "B3LYP-D4 nuclear motion, with spin and symmetry": 25.5, "total with no outer waters": -69.7, "ωB97M-V change to the model with outer waters": 24.4, "total with 12 outer waters": -45.2}, "species": [{"species": "[Au(CH₂N₅)(H₂O)]", "spin": "singlet", "coordination_number": 2, "shape": "linear", "opposite_each_other": ["H₂O and ring N (like atom 1) of CH₂N₅"], "bonds_to_the_centre": [{"donor": "ring N (like atom 1) of CH₂N₅", "B3LYP-D4_lengths_Å": [1.999], "ωB97M-V_bond_orders": [0.49]}, {"donor": "H₂O", "B3LYP-D4_lengths_Å": [2.09], "ωB97M-V_bond_orders": [0.27]}], "ωB97M-V_charges_e": {"Au": 0.52, "CH₂N₅": -0.7, "H₂O": 0.18}, "most_positive_proton": {"on": "O", "ωB97M-V_charge_e": 0.453, "B3LYP-D4_bond_length_Å": 0.974}, "ωB97M-V_levels_eV": {"highest filled": -8.83, "lowest empty": 0.752}, "ωB97M-V_dipole_D": 17.62, "ωB97M-V_SMD_solvation_energy_kJ_per_mol": -145.1, "CCSD_T1_diagnostic": 0.0141, "B3LYP-D4_zero_point_energy_kJ_per_mol": 204.8, "symmetry_number": 1, "searched": {"relaxations by the learned potential": 220, "constitutions ranked by DFT": 19, "forms that DFT began to relax": 9}, "other_forms": [{"form": "[Au(CH₃N₅)(OH)]", "spin": "singlet", "shape": "linear", "donors": {"ring N (like atom 1) of CH₃N₅": 1, "OH": 1}, "the_ligands'_movable_protons_are_on": {"ring N (like atom 1)": 1}, "free_energy_above_it_with_no_outer_waters_kJ_per_mol": {"ωB97M-V": 5.5, "PBE0-D3(BJ)": -2.7, "r²SCAN-D4": -6.5, "LC-ωPBE-D3(BJ)": -2.5}}], "forms_compared_with_outer_waters": {"about": "Each is from its own search, and as DFT left it. Their free energies are by ωB97M-V and the learned potential's vibrations, and are unsure by about 10 kJ/mol. ", "forms": [{"form": "[Au(CH₂N₅)(H₂O)]", "spin": "singlet", "shape": "linear", "donors": {"ring N (like atom 1) of CH₂N₅": 1, "H₂O": 1}, "free_energy_kJ_per_mol": 0}, {"form": "[Au(CH₃N₅)(OH)]", "spin": "singlet", "shape": "linear", "donors": {"ring N (like atom 1) of CH₃N₅": 1, "OH": 1}, "the_ligands'_movable_protons_are_on": {"ring N (like atom 1)": 1}, "free_energy_kJ_per_mol": 25}]}, "its_clusters_with_outer_waters": [{"hydrogen_bonds_given_to_the_outer_waters": 2, "hydrogen_bonds_taken_from_them": 4, "ωB97M-V_charge_on_them_e": -0.07, "B3LYP-D4_bonds_to_the_centre_Å": {"ring N (like atom 1) of CH₂N₅": [2.01], "H₂O": [2.058]}, "ωB97M-V_chemical_potential_less_that_with_no_outer_waters_kJ_per_mol": -16.4}]}, {"species": "CH₂N₅⁻", "spin": "singlet", "most_positive_proton": {"on": "N", "ωB97M-V_charge_e": 0.323, "B3LYP-D4_bond_length_Å": 1.018}, "ωB97M-V_most_negative_donor's_charge_e": -0.46, "ωB97M-V_levels_eV": {"highest filled": -8.246, "lowest empty": 1.527}, "ωB97M-V_dipole_D": 6.86, "ωB97M-V_SMD_solvation_energy_kJ_per_mol": -283.6, "CCSD_T1_diagnostic": 0.0136, "B3LYP-D4_zero_point_energy_kJ_per_mol": 131.9, "symmetry_number": 1, "searched": {"relaxations by the learned potential": 176, "constitutions ranked by DFT": 1, "forms that DFT began to relax": 3}, "its_clusters_with_outer_waters": [{"hydrogen_bonds_given_to_the_outer_waters": 1, "hydrogen_bonds_taken_from_them": 5, "ωB97M-V_charge_on_them_e": -0.41, "ωB97M-V_chemical_potential_less_that_with_no_outer_waters_kJ_per_mol": 4.0}, {"hydrogen_bonds_given_to_the_outer_waters": 1, "hydrogen_bonds_taken_from_them": 6, "ωB97M-V_charge_on_them_e": -0.39, "ωB97M-V_chemical_potential_less_that_with_no_outer_waters_kJ_per_mol": 0.6}, {"hydrogen_bonds_given_to_the_outer_waters": 2, "hydrogen_bonds_taken_from_them": 6, "ωB97M-V_charge_on_them_e": -0.38, "ωB97M-V_chemical_potential_less_that_with_no_outer_waters_kJ_per_mol": 3.7}]}, {"species": "[Au(CH₂N₅)₂]⁻", "spin": "singlet", "coordination_number": 2, "shape": "linear", "bonds_to_the_centre": [{"donor": "ring N (like atom 1) of CH₂N₅", "B3LYP-D4_lengths_Å": [2.023, 2.023], "ωB97M-V_bond_orders": [0.41, 0.41]}], "ωB97M-V_charges_e": {"Au": 0.47, "CH₂N₅, on average": -0.73}, "most_positive_proton": {"on": "N", "ωB97M-V_charge_e": 0.339, "B3LYP-D4_bond_length_Å": 1.017}, "ωB97M-V_levels_eV": {"highest filled": -8.644, "lowest empty": 1.173}, "ωB97M-V_dipole_D": 11.37, "ωB97M-V_SMD_solvation_energy_kJ_per_mol": -253.5, "CCSD_T1_diagnostic": 0.014, "B3LYP-D4_zero_point_energy_kJ_per_mol": 277.9, "symmetry_number": 2, "searched": {"relaxations by the learned potential": 308, "constitutions ranked by DFT": 16, "forms that DFT began to relax": 9}, "B3LYP-D4_harmonic_wavenumbers_cm⁻¹": "18i 33 41 124 134 184 205 240 274 296 298 323 336 452 464 509 515 662 678 756 759 768 770 1032 1036 1088 1090 1124 1131 1173 1174 1184 1189 1340 1342 1484 1487 1551 1554 1623 1627 3546 3547 3652 3653", "B3LYP-D4_atoms_Å": "Au 0.000 0.000 0.000; N 3.060 -1.555 0.517; C 2.216 -2.091 -0.415; N 1.011 -1.584 -0.750; N 0.534 -2.366 -1.752; N 1.412 -3.283 -1.994; N 2.482 -3.152 -1.182; H 2.624 -0.990 1.242; H 3.775 -2.188 0.866; N 0.512 2.430 2.423; C -0.673 2.441 1.743; N -1.650 3.338 1.903; N -2.589 3.010 0.991; N -2.225 1.977 0.305; N -1.006 1.585 0.755; H 0.505 2.923 3.313; H 1.003 1.540 2.452", "its_clusters_with_outer_waters": [{"hydrogen_bonds_given_to_the_outer_waters": 1, "hydrogen_bonds_taken_from_them": 8, "ωB97M-V_charge_on_them_e": -0.49, "B3LYP-D4_bonds_to_the_centre_Å": {"ring N (like atom 1) of CH₂N₅": [2.026, 2.027]}, "ωB97M-V_chemical_potential_less_that_with_no_outer_waters_kJ_per_mol": 1.7}], "the_first_cluster's_B3LYP-D4_atoms_Å": "Au 0.000 0.000 0.000; N 2.925 -1.911 0.293; C 2.142 -2.077 -0.819; N 0.997 -1.412 -1.057; N 0.591 -1.788 -2.290; N 1.449 -2.627 -2.762; N 2.435 -2.840 -1.875; H 2.410 -1.726 1.153; H 3.637 -2.630 0.413; N 0.663 2.851 1.911; C -0.637 2.561 1.604; N -1.696 3.340 1.853; N -2.746 2.713 1.303; N -2.377 1.607 0.753; N -1.044 1.475 0.918; H 0.763 3.657 2.526; H 1.246 2.056 2.215; O 3.851 0.867 0.309; H 3.188 1.434 -0.159; H 3.606 -0.067 0.131; O 2.099 2.722 -0.694; H 1.400 2.535 -1.364; H 1.611 2.900 0.138; O 2.546 0.775 2.756; H 3.106 0.836 1.946; H 3.102 1.110 3.474; O 1.479 -4.093 -5.219; H 2.347 -4.552 -5.167; H 1.435 -3.565 -4.389; O -3.447 0.122 -1.405; H -3.639 -0.779 -1.105; H -3.148 0.601 -0.594; O 6.426 1.398 -0.520; H 6.856 1.837 0.229; H 5.506 1.218 -0.210; O 0.162 2.388 -2.671; H -0.487 3.099 -2.569; H -0.379 1.574 -2.841; O 4.516 -4.586 -2.402; H 4.433 -5.320 -1.775; H 3.769 -3.966 -2.176; O -5.364 3.746 1.414; H -4.450 3.368 1.391; H -5.655 3.626 2.329; O 3.963 -5.402 -4.957; H 4.211 -5.123 -4.039; H 4.642 -5.013 -5.528; O -1.970 5.746 3.247; H -1.870 4.904 2.732; H -2.190 6.415 2.582; O -1.330 0.136 -3.229; H -2.069 0.097 -2.577; H -0.738 -0.611 -2.988"}], "run_times": ["a search by a learned potential (OrbMol-v2, with a cheap continuum), with single points and forces by B3LYP-D4 in C-PCM water in PySCF, 2 runs (15 to 20 atoms): 219 to 335 s each on 16 vCPUs (Intel Xeon).", "relaxation of the likeliest forms by B3LYP-D4 in C-PCM water, in PySCF, 2 runs (15 to 20 atoms): 377 to 713 s each on 8 vCPUs (AMD EPYC, Intel Xeon).", "a search by a learned potential (OrbMol-v2, with a cheap continuum), with single points by B3LYP-D4 in C-PCM water in PySCF, 2 runs (3 to 8 atoms): 18 to 96 s each on 8 vCPUs (AMD EPYC).", "relaxation of the likeliest forms by B3LYP-D4 in C-PCM water, in PySCF, 2 runs (3 to 8 atoms): 17 to 67 s each on 4 vCPUs (AMD EPYC).", "vibrations by B3LYP-D4 in C-PCM water, in PySCF, 2 runs (3 to 8 atoms): 5 to 66 s each on 4 vCPUs (AMD EPYC).", "def2-TZVPD single points in PySCF, in four functionals in SMD water, and in ωB97M-V also in C-PCM and a vacuum, 9 runs (3 to 17 atoms): 11 to 729 s each on 4 vCPUs (AMD EPYC, Intel Xeon).", "vibrations by B3LYP-D4 in C-PCM water, in PySCF, 3 runs (12 to 17 atoms): 104 to 397 s each on 16 vCPUs (AMD EPYC).", "a search for forms with more bound waters by a learned potential (OrbMol-v2, with a cheap continuum), with single points by B3LYP-D4 in C-PCM water in PySCF, 2 runs (15 to 20 atoms): 58 to 95 s each on 8 vCPUs (AMD EPYC).", "a search of outer waters by a learned potential (OrbMol-v2, with a cheap continuum), 6 runs (44 to 53 atoms): 732 to 1,031 s each on 32 vCPUs (AMD EPYC, Intel Xeon).", "relaxation with outer waters by B3LYP-D4 in C-PCM water, in PySCF, 6 runs (44 to 53 atoms): 413 to 1,666 s each on 16 vCPUs (AMD EPYC, Intel Xeon).", "def2-TZVPD single points in PySCF, in three functionals in SMD water, 5 runs (44 to 48 atoms): 691 to 1,773 s each on 16 vCPUs (AMD EPYC, Intel Xeon).", "vibrations with outer waters by B3LYP-D4 in C-PCM water, in PySCF, 8 runs (44 to 53 atoms): 1,327 to 2,033 s each on 32 vCPUs (AMD EPYC, Intel Xeon).", "def2-TZVPD single points in PySCF, in three functionals in SMD water (53 atoms): 1,071 s on 32 vCPUs (AMD EPYC)."]}